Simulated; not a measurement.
{"formula": "Sr4Mn3O10", "space_group": "Cmce", "property": "magnetic ordering temperature, exchange couplings and magnons", "method": {"name": "r²SCAN+U (U = 1.7 eV on Mn) fit to collinear orders' energies, with a classical Monte Carlo", "program": "The DFT code and UppASD 6.0.2", "known_error": "On oxides and fluorides with a U it was mostly too low, and came within a quarter of the measured ordering temperature for 7 of 9 in our first test but only 1 of 11 in a second, where it gave 0.1 to 2 times the measured one, and it was far too high for a ferromagnetic iodide."}, "notes": ["These values belong to the calculated collinear order, which may well not be the real one, and another order would have others.", "The couplings are from the energies of collinear orders, with the relaxed crystal held. 22 runs were made, in cells of up to 68 atoms. The k-meshes have 12 to 24 points.", "The model leaves out anisotropy, which can hold a collinear order against a small gain.", "The Curie–Weiss temperature is much rougher than an ordering temperature, and can have the wrong sign where couplings compete.", "A coupling's neighbours are the number of such pairs that an atom of its first site has, on average.", "With the same couplings, quantum spins S would have mean-field and Curie–Weiss temperatures (S + 1)/S times as large as these classical ones.", "With a U the couplings and magnons may still be too strong. Classical spins order too low, which can hide that in the temperature.", "An element's sites are numbered as they come in the structure.", "The remaining notes are on the crystal's structure and ground state.", "In our tests on oxides, the gap in r²SCAN with a U missed measured ones by 0.5 eV on average, and was about as often too wide as too narrow.", "r²SCAN+U can choose the wrong magnetic order, or give one to a crystal that really has none."], "caution": "Some of these results are doubtful; see the notes after them.", "values": {"neel_temperature_K": 26, "mean_field_temperature_K": 98, "curie_weiss_temperature_K": -124, "model_keeps_the_order": false, "magnon_bandwidth_meV": null, "mean_spins_with_what_they_induce_μB": {"Mn1": 3.0, "Mn2": 3.0}, "chief_couplings": [{"pair": "Mn1–Mn2", "distance_Å": 2.5, "neighbours": 2, "spins": "opposed", "J_meV": -13.7}, {"pair": "Mn1–Mn2", "distance_Å": 5.41, "neighbours": 4, "spins": "parallel", "J_meV": -0.7}, {"pair": "Mn1–Mn2", "distance_Å": 5.68, "neighbours": 4, "spins": "opposed", "J_meV": -0.25}, {"pair": "Mn1–Mn2", "distance_Å": 6.02, "neighbours": 4, "spins": "opposed", "J_meV": 0.06}, {"pair": "Mn1–Mn2", "distance_Å": 6.35, "neighbours": 2, "spins": "parallel", "J_meV": 0.03}, {"pair": "Mn2–Mn2", "distance_Å": 3.68, "neighbours": 2, "spins": "opposed", "J_meV": -7.5}, {"pair": "Mn2–Mn2", "distance_Å": 5.01, "neighbours": 1, "spins": "parallel", "J_meV": 0.5}, {"pair": "Mn2–Mn2", "distance_Å": 5.48, "neighbours": 2, "spins": "parallel", "J_meV": -0.7}, {"pair": "Mn2–Mn2", "distance_Å": 5.58, "neighbours": 2, "spins": "parallel", "J_meV": -0.7}, {"pair": "Mn2–Mn2", "distance_Å": 6.68, "neighbours": 2, "spins": "opposed", "J_meV": 0.03}, {"pair": "Mn2–Mn2", "distance_Å": 6.79, "neighbours": 4, "spins": "parallel", "J_meV": 0.07}, {"pair": "Mn2–Mn2", "distance_Å": 6.97, "neighbours": 2, "spins": "opposed", "J_meV": 0.01}, {"pair": "Mn2–Mn2", "distance_Å": 7.42, "neighbours": 2, "spins": "parallel", "J_meV": 0.01}, {"pair": "Mn1–Mn1", "distance_Å": 5.48, "neighbours": 2, "spins": "parallel", "J_meV": -0.48}, {"pair": "Mn1–Mn1", "distance_Å": 6.86, "neighbours": 4, "spins": "opposed", "J_meV": -0.04}]}, "structure": {"cell": {"a": 5.477, "b": 12.416, "c": 12.588}, "sites": [["Sr", "8f", 0, 0.0319, 0.358], ["Sr", "8f", 0, 0.2389, 0.1144], ["Mn", "4a", 0, 0, 0], ["Mn", "8f", 0, 0.1297, 0.8477], ["O", "8e", 0.25, 0.3825, 0.25], ["O", "8f", 0, 0.0364, 0.1461], ["O", "8f", 0, 0.2258, 0.3457], ["O", "16g", 0.2285, 0.1087, 0.9634]], "relaxed_in": "r²SCAN+U (U = 1.7 eV on Mn)", "starting_structure": "a measured one from the Crystallography Open Database"}, "ground_state": {"method": "r²SCAN+U", "program": "dft", "energy_above_hull_meV_per_atom": 4, "magnetic_order": "antiferromagnetic"}, "notes_on_the_results": {"notes": ["They are fitted to E = −Σ J e·e over pairs of unit vectors, so a positive J favours parallel spins. There are 16 couplings, out to 7.4 Å, which take in those of longer bonds. Of the couplings, 1 is too small to tell from none, and taken as none. The fit misses the energies by 0.01 meV per spin, where those energies span 29 meV per spin.", "All of one atom's couplings add up to: Mn1 +24.4, Mn2 +25.5 meV. In such a sum each counts as positive where it favours this order. In the model, parallel spins lie 29 meV per spin above this order, with the structure held.", "Cooled in UppASD, the model ends in another collinear order, 0.09 meV per spin below this order. That gain is 0.7% of the cooled state's energy. In that state the Mn2–Mn2 pairs at 5.58 Å that are parallel in this order have a mean cosine of −1.00, and the Mn1–Mn2 pairs at 5.68 Å that are opposed in this order have a mean cosine of +1.00.", "In a classical Monte Carlo (UppASD) the cooled state orders at 26 K, against 98 K in mean field. That state isn't the collinear order that was calculated, but is nearly level with it and has no net moment either, so its temperatures are taken for the crystal's. In one direction its order has next to no stiffness, since its layers or chains are hardly coupled or since couplings cancel, and a lone layer or chain of such spins never quite orders. So the Monte Carlo's figure is only an estimate: the temperature at which the order spreads across the finite sample that was simulated, or across one of its layers. Whether and where the real crystal orders would depend on its anisotropy and on quantum fluctuations, which are left out.", "The remaining notes are on the crystal's structure and ground state.", "In rougher runs, whose k-points may differ, another magnetic order has nearly the lowest one's energy, and a gap in r²SCAN+U that is about 0.5 eV narrower."]}, "run_times": {"this_property": ["r²SCAN+U single point, 19 runs (spin-polarised): from 11 s (34 atoms, 24 k-points) to 54 s (68 atoms, 12 k-points) on 16 vCPUs (AMD EPYC), summing to 10 min.", "r²SCAN+U single point, 3 runs (34 atoms, 24 k-points, spin-polarised): 34 to 62 s each on 4 vCPUs (AMD EPYC), summing to 2.2 min.", "UppASD, classical Heisenberg Monte Carlo temperature scan with the model's ground state (6 spins and 72 couplings per cell, supercells of some thousands of spins): 66 s on 16 vCPUs (AMD EPYC).", "Together these used 3.1 vCPU-hours."]}}